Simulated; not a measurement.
{"formula": "Fe2SiO4", "space_group": "Pnma", "property": "electronic permittivity and Born charges", "method": {"name": "HSE06 perturbation theory, with the ions held, on the structure from r²SCAN+U (U = 2.5 eV on Fe), in its magnetic order", "program": "dft", "known_error": "In our tests of HSE06 on 15 magnetic insulators, beside four in which it gave no value or didn't finish, the electronic permittivity was typically 6% from the measured one, and no crystal's mean error was much over 10%, except in two compounds of Eu, whose values were 20 and 51% too high."}, "notes": ["The indices and the reflectance, at normal incidence, hold well below the gap and above the vibrations, and the polarisability is by Clausius and Mossotti's relation. A single permittivity is a mean over directions, and the single index and the reflectance follow from the mean electronic permittivity. The principal indices are listed lowest first, and the birefringence is their spread.", "Tensors have x along a and y in the plane of a and b, and a Born tensor is that of the atom at its site's listed position, with a row for each direction of the field. An element's sites are numbered in the structure's order.", "The structure's stability wasn't tested in HSE06.", "The remaining notes are on the crystal's structure and ground state.", "In our tests on oxides, the gap in r²SCAN with a U missed measured ones by 0.5 eV on average, and was about as often too wide as too narrow.", "r²SCAN+U can choose the wrong magnetic order, or give one to a crystal that really has none."], "caution": "The crystal's structure or ground state is in some doubt; see the notes after the results.", "structure": {"cell": {"a": 10.501, "b": 6.102, "c": 4.833}, "sites": [["Fe", "4a", 0, 0, 0], ["Fe", "4c", 0.22, 0.25, 0.4846], ["Si", "4c", 0.4024, 0.25, 0.9306], ["O", "4c", 0.0461, 0.25, 0.709], ["O", "4c", 0.4087, 0.25, 0.2671], ["O", "8d", 0.1664, 0.5365, 0.291]], "relaxed_in": "r²SCAN+U (U = 2.5 eV on Fe)", "starting_structure": "a measured one from the Crystallography Open Database"}, "values": {"electronic_permittivity": 3.41, "refractive_index": 1.85, "principal_refractive_indices": [1.814, 1.862, 1.863], "birefringence": 0.049, "reflectance_below_the_gap": 0.088, "electronic_polarisability_Å3_per_formula_unit": 8.23, "electronic_permittivity_tensor": [[3.29, 0, 0], [0, 3.47, 0], [0, 0, 3.47]], "born_charges_e": [{"site": "Fe1", "mean": 2.21, "tensor": [[1.87, -0.46, 0.06], [-0.39, 2.37, -0.16], [0.01, -0.11, 2.38]]}, {"site": "Fe2", "mean": 2.38, "tensor": [[2.52, 0, 0.13], [0, 2.58, 0], [0.05, 0, 2.05]]}, {"site": "Si", "mean": 3.12, "tensor": [[2.73, 0, 0.01], [0, 3.09, 0], [-0.07, 0, 3.55]]}, {"site": "O1", "mean": -1.9, "tensor": [[-2.03, 0, 0.11], [0, -1.83, 0], [0.13, 0, -1.82]]}, {"site": "O2", "mean": -1.95, "tensor": [[-1.56, 0, -0.05], [0, -1.74, 0], [-0.05, 0, -2.55]]}, {"site": "O3", "mean": -1.93, "tensor": [[-1.76, 0.25, 0.03], [0.32, -2.24, 0.07], [-0.04, 0.15, -1.8]]}]}, "measured": ["Measured: electronic permittivity 3.55 (along c, 295 K, oscillator fit to polarized infrared reflectance).", "Measured: electronic permittivity 3.35 (along a, 295 K, oscillator fit to polarized infrared reflectance).", "Measured: refractive index 1.88 (fayalite, at 589 nm, mean of principal indices).", "Measured: refractive index 1.865 (olivine, at 589 nm, mean index).", "Measured: refractive index 1.86 (fayalite, at 589 nm, single listed value).", "Measured: size of the birefringence 0.051 (fayalite, at 589 nm).", "Measured: size of the birefringence 0.05 (fayalite, at 589 nm)."], "ground_state": {"method": "r²SCAN+U", "program": "dft", "energy_above_hull_meV_per_atom": 0, "magnetic_order": "antiferromagnetic"}, "notes_on_the_results": {"notes": ["The remaining notes are on the crystal's structure and ground state.", "The lowest calculated mixture of competing phases rests on the fitted energy of Fe, with which that metal's compounds are usually off by 0.1 eV for each of its atoms, and seldom by over 0.3. Alloys and other metal-rich compounds of Fe are left out in r²SCAN+U, and one of them might lower the mixture."]}, "run_times": {"this_property": ["HSE06 single point (28 atoms, 18 k-points, spin-polarised): 8.1 min on 16 vCPUs (AMD EPYC).", "HSE06 DFPT permittivity and Born charges with their ground state (28 atoms, 18 k-points, further k-points of its own for the field's response, spin-polarised): 6.7 min on 32 vCPUs (AMD EPYC).", "Together these used 5.7 vCPU-hours."]}}